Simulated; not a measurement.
{"formula": "K4Zn2GeSi", "space_group": "Amm2", "property": "effective masses", "method": {"name": "r²SCAN without spin–orbit coupling or phonons, as the bare bands' conductivity masses, averaged over each edge's carriers at 300 K", "program": "The DFT code and BoltzTraP2 26.3.1", "known_error": "In our tests against HSE06 with spin–orbit coupling, r²SCAN's mean masses were 8% off for the electrons of 12 semiconductors and 13% off for the holes of nine, which were mostly too light."}, "notes": ["A carrier's mass is the harmonic mean over directions.", "The distance to the next band is the least at one k-point, among the states within 0.1 eV of the edge.", "Coordinates of k are in the reciprocal axes of the conventional cell."], "structure": {"cell": {"a": 6.067, "b": 10.425, "c": 7.776}, "sites": [["K", "4d", 0, 0.1679, 0], ["K", "4e", 0.5, 0.1685, 0.2875], ["Zn", "4c", 0.2518, 0, 0.6459], ["Ge", "2a", 0, 0, 0.4079], ["Si", "2b", 0.5, 0, 0.878]], "relaxed_in": "r²SCAN", "starting_structure": "a calculated one from the Open Quantum Materials Database"}, "values": {"electron_mass_mₑ": 0.77, "electron_masses_by_direction_mₑ": {"along a": 0.48, "along b": 0.76, "along c": 1.9}, "electron_density_of_states_mass_mₑ": 1.1, "effective_density_of_conduction_states_at_300_K_per_cm3": 2.8e+19, "conduction_bottom_at": "near k = (0, 0, 0.08)", "distance_to_the_next_conduction_band_eV": 0.46, "hole_mass_mₑ": 1.1, "hole_masses_by_direction_mₑ": {"along a": 0.81, "along b": 0.93, "along c": 2.5}, "hole_density_of_states_mass_mₑ": 1.2, "effective_density_of_valence_states_at_300_K_per_cm3": 3.2e+19, "valence_top_at": "zone-boundary point k = (0, 1, 0)", "distance_to_the_next_valence_band_eV": 0.77}, "ground_state": {"method": "r²SCAN", "program": "dft", "energy_above_hull_meV_per_atom": 0, "magnetic_order": "none"}, "notes_on_the_results": {"notes": ["The remaining notes are on the crystal's structure and ground state.", "At its size, the gap in r²SCAN is typically 20 to 40% too narrow, by our tests, and can be under half the real one."]}, "run_times": {"this_property": ["r²SCAN single point with band energies, 3 runs (8 atoms, 105 k-points): from 11 s (bands at 1 k-point) to 31 s (bands at 23 k-points) on 4 vCPUs (Intel Xeon), summing to 72 s.", "r²SCAN single point with band energies, 4 runs (8 atoms, 105 k-points): from 10 s (bands at 320 k-points) to 22 s (bands at 259 k-points) on 16 vCPUs, summing to 64 s.", "BoltzTraP2, band interpolation and Boltzmann transport (8 atoms, 4 bands, 486 irreducible k-points): 14 s on 4 vCPUs (Intel Xeon).", "Together these used 23 vCPU-minutes."]}}